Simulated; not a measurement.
{"formula": "Cs2ReOCl5", "space_group": "I4mm", "property": "effective masses", "method": {"name": "r²SCAN+rVV10 without spin–orbit coupling or phonons, as the bare bands' conductivity masses, averaged over each edge's carriers at 300 K", "program": "The DFT code and BoltzTraP2 26.3.1"}, "notes": ["A carrier's mass is the harmonic mean over directions.", "The distance to the next band is the least at one k-point, among the states within 0.1 eV of the edge.", "Spin–orbit coupling on its heavy atoms can change the masses markedly.", "Values are capped at 50 mₑ. A heavier mass is only rough, and the interpolation's noise can make it far too light.", "Coordinates of k are in the reciprocal axes of the conventional cell."], "caution": "Some of these results are doubtful; see the notes after them.", "structure": {"cell": {"a": 7.2, "c": 9.873}, "sites": [["Cs", "4b", 0, 0.5, 0], ["Re", "2a", 0, 0, 0.2285], ["O", "2a", 0, 0, 0.0587], ["Cl", "2a", 0, 0, 0.4798], ["Cl", "8c", 0.2336, 0.2336, 0.25]], "relaxed_in": "r²SCAN+rVV10", "starting_structure": "a calculated one from the Alexandria database"}, "values": {"electron_mass_mₑ": 4.9, "electron_masses_by_direction_mₑ": {"in the ab plane": 6.0, "along c": 3.6}, "electron_density_of_states_mass_mₑ": 7.0, "effective_density_of_conduction_states_at_300_K_per_cm3": 4.6e+20, "conduction_bottom_at": "zone-boundary point k = (0.5, 0.5, 0)", "distance_to_the_next_conduction_band_eV": 0.0, "hole_mass_mₑ": 3.0, "hole_masses_by_direction_mₑ": {"in the ab plane": 2.0, "along c": "over 50"}, "hole_density_of_states_mass_mₑ": 6.4, "effective_density_of_valence_states_at_300_K_per_cm3": 4.1e+20, "valence_top_at": "zone-boundary point k = (0.5, 0.5, 0)", "distance_to_the_next_valence_band_eV": 1.88}, "ground_state": {"method": "r²SCAN+rVV10", "program": "dft", "energy_above_hull_meV_per_atom": 51, "magnetic_order": "none"}, "notes_on_the_results": {"notes": ["Holes, whose edge lies at the zone-boundary point k = (0.5, 0.5, 0): 2.04 mₑ in the ab plane and 250 along c, with a harmonic mean of 3.04. Their density-of-states mass, with all bands and valleys, is 6.42 mₑ. At the edge's own wavevector, the next band lies 2.01 eV lower. Among the states within 0.1 eV of the edge, that vertical distance falls to about 1.88 eV.", "With spin–orbit coupling the conduction bottom is at Γ, so the electrons' masses may differ from these.", "The gap of these bands, 0.90 eV, is well under HSE06's with spin–orbit coupling, 2.19, so their edges may be other states than the real ones, or have other shapes.", "The remaining notes are on the crystal's structure and ground state.", "At its size, the gap in r²SCAN+rVV10 is typically 20 to 40% too narrow, by our tests, and can be under half the real one."], "on_the_method": {"known_error": "We have no test on bands as narrow as its electrons' and holes', whose masses depend strongly on the functional, and whose real carriers often hop as small polarons."}}, "run_times": {"this_property": ["r²SCAN+rVV10 single point with band energies, 2 runs (9 atoms, 5×5×5 k-mesh): 19 s (bands at 27 k-points) and 24 s (bands at 50 k-points) on 4 vCPUs (Intel Xeon).", "r²SCAN+rVV10 single point with band energies, 3 runs (9 atoms, 5×5×5 k-mesh): from 17 s to 21 s (both of those: bands at 320 k-points) on 16 vCPUs (Intel Xeon), summing to 57 s.", "BoltzTraP2, band interpolation and Boltzmann transport (9 atoms, 3 bands, 189 irreducible k-points): 5 s on 4 vCPUs (AMD EPYC).", "Together these used 18 vCPU-minutes."]}}